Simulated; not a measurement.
{"formula": "Hf2Pd2In", "space_group": "P4/mbm", "property": "relaxed structure and formation energy", "method": {"name": "r²SCAN", "program": "dft", "known_error": "On alloys and other crystals with few anions or none in our tests, it missed measured formation enthalpies by 0.05 eV per atom and volumes by 1.5% on average. Its competing phases and elements may have used one too. Put on one zero, their energies agreed within 0.13 meV per atom in nine of ten, but about one magnetic run in fifty ended in another state."}, "notes": ["A learned potential took the relaxation's first steps, and DFT finished it. No distortion of lower symmetry was looked for, except any that an order of spins or orbitals brings, so the crystal may be unstable against one.", "The values with spin–orbit coupling rest on a further run, with no atom moved. All the others leave it out.", "The hull is built from a list of measured and predicted phases of these elements, in the same method. Most of those were relaxed by a learned potential and then loosely by DFT, which in a few left the potential's cell as it was.", "In our tests the cohesive energies of 22 transition metals missed by 0.4 eV per atom on average, and a compound carries its elements' errors in proportion.", "The states at the Fermi level are averaged over about 0.1 eV.", "A real form can lie above another if it is made at high pressure or temperature. DFT can also misrank two forms, as r²SCAN puts rutile above anatase, and hcp Co above bcc."], "values": {"formation_energy_eV_per_atom": -0.675, "energy_above_hull_meV_per_atom": 10, "cohesive_energy_eV_per_atom": 5.34, "band_gap_eV": 0.0, "states_at_fermi_level_per_eV_per_atom": 0.47, "unenhanced_sommerfeld_coefficient_mJ_per_K2_per_mol_of_atoms": 1.1, "density_g_per_cm3": 12.01, "volume_Å3_per_atom": 18.94, "magnetic_order": "none", "formation_energy_with_spin_orbit_eV_per_atom": -0.676, "band_gap_with_spin_orbit_eV": 0.0, "states_at_fermi_level_with_spin_orbit_per_eV_per_atom": 0.47, "dimensions_of_bonding": 3, "is_polar": false, "nearest_neighbours_Å": {"Hf–Pd": 2.74, "Pd–In": 2.94}, "neighbours": {"Hf": "6 Pd (2 at 2.74 and 4 at 2.80 Å), 4 In at 3.26 Å and 3 Hf (2 at 3.37 and 1 at 3.54 Å)", "Pd": "6 Hf (2 at 2.74 and 4 at 2.80 Å), 1 Pd at 2.75 Å and 2 In at 2.94 Å", "In": "4 Pd at 2.94 Å, 8 Hf at 3.26 Å and 2 In at 3.37 Å"}, "lowest_mixture_of_other_formulas": [{"formula": "HfPdIn", "space_group": "P-62c", "share_of_atoms": 0.6, "formation_energy_eV_per_atom": -0.609, "structure_is_by_analogy": true}, {"formula": "HfPd", "space_group": "Cmcm", "share_of_atoms": 0.4, "formation_energy_eV_per_atom": -0.684, "structure_is_from": "the Materials Project"}], "energy_above_that_mixture_meV_per_atom": -37}, "structure": {"cell": {"a": 7.501, "c": 3.365}, "sites": [["Hf", "4g", 0.1667, 0.6667, 0], ["Pd", "4h", 0.3704, 0.8704, 0.5], ["In", "2b", 0, 0, 0.5]], "relaxed_in": "r²SCAN", "before_relaxation": {"source": "a calculated one from the Materials Project", "space_group": "P4/mbm", "cell": {"a": 7.502, "c": 3.351}, "sites": [["Hf", "4g", 0.1661, 0.6661, 0], ["Pd", "4h", 0.3703, 0.8703, 0.5], ["In", "2b", 0, 0, 0.5]]}}, "notes_on_the_results": {"notes": ["The formation energy is relative to hcp Hf, fcc Pd (ferromagnetic in r²SCAN, unlike the real metal; the moments lower it by about 10 meV per atom) and tetragonal In.", "The crystal lies 10 meV per atom above another structure of this formula, one from the Materials Project in space group P4_2/mnm. That structure has a formation energy of −0.685 eV per atom and 18.9 Å³ per atom, and is listed with 20 atoms in its primitive cell. On its own mesh of k-points, that structure's gap is zero in r²SCAN.", "The relaxed crystal is itself among the listed phases, one from the Materials Project, and the Materials Project or the COD lists a sample in its space group.", "No lower state came from starting with parallel spins."]}, "run_times": {"relaxation_and_ground_state": ["r²SCAN single point, 5 runs (10 atoms): from 12 s (192 k-points, light settings) to 21 s (450 k-points) on 4 vCPUs (AMD EPYC), summing to 81 s.", "r²SCAN relaxation (10 atoms, 192 k-points, 5 steps): 23 s on 4 vCPUs (AMD EPYC).", "r²SCAN relaxation (10 atoms, 450 k-points, 5 steps): 11 s on 16 vCPUs (AMD EPYC).", "r²SCAN single point with band energies (10 atoms, 224 k-points, bands at 138 k-points): 11 s on 16 vCPUs (AMD EPYC).", "r²SCAN single point with density of states (10 atoms, 108 k-points, 864-point k-mesh for the density of states): 14 s on 4 vCPUs (AMD EPYC).", "r²SCAN+SOC single point with density of states (10 atoms, 108 k-points, 864-point k-mesh for the density of states): 30 s on 16 vCPUs (AMD EPYC).", "Together these used 22 vCPU-minutes."]}}